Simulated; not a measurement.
{"formula": "HgZn3S4", "space_group": "Pmn2_1", "property": "orbital make-up of the electronic states", "method": {"name": "r²SCAN, with Löwdin's projections of the states", "program": "our DFT code", "known_error": "In our tests on 61 crystals, our DFT code and VASP agreed within 0.05 eV on a centre and 1 point on a share nine times in ten, but another choice of orbitals often changes a share by 10 to 60% of itself, and typically moves a centre by 0.1 eV, or by 0.3 for an early metal's d and 0.7 for a metal's p."}, "notes": ["Our DFT code projects the states on free atoms' orbitals, made orthogonal by Löwdin's method, and our own script averages over energy, so counts and shares are approximate.", "A shell's centre is the mean energy of the middle 80% of its filled states, over all its element's atoms, and its marks are the means around their 10% and 90% points. Its count includes its share of the bonds, so a formally empty shell has one too.", "In our tests against measurement (in arXiv:1505.05245 and arXiv:2007.11150), r²SCAN put the d states of Zn and Cd 1.6 to 3.2 eV too high.", "Energies are from the valence-band top, and states are counted down to −17 eV. A shell may have gaps between its marks, so its centre is a mean and needn't be a level. Weight in a distant band can pull a mark far out, and the centre too.", "The shares of the highest filled and the lowest empty state are means over any states that are degenerate with them. Those within 0.3 eV can differ, since a flatter band nearby can outweigh that state.", "These states are calculated without spin–orbit coupling, which would split Hg 5d.", "The remaining notes are on the crystal's structure and ground state.", "The gap in r²SCAN is typically 20 to 30% too narrow, by our tests."], "caution": "Some of these results are doubtful; see the notes after them.", "values": {"filled_shells": {"Hg 5d": {"electrons_per_atom": 10.0, "centre_eV": -6.3, "lower_mark_eV": -6.7, "upper_mark_eV": -4.4}, "Zn 3d": {"electrons_per_atom": 10.0, "centre_eV": -6.22, "lower_mark_eV": -6.6, "upper_mark_eV": -5.3}, "S 3p": {"electrons_per_atom": 5.2, "centre_eV": -2.65, "lower_mark_eV": -6.0, "upper_mark_eV": -0.8}}, "shares_within_0.3_eV_of_the_valence_band_top_percent": {"S 3p": 87, "Zn 3d": 7, "Hg 5d": 4, "the rest": 2}, "shares_within_0.3_eV_of_the_conduction_band_bottom_percent": {"S 3p": 16, "the rest": 84}, "shares_of_the_highest_filled_state_percent": {"S 3p": 88, "Zn 3d": 7, "Hg 5d": 4, "the rest": 1}, "shares_of_the_lowest_empty_state_percent": {"S 3p": 8, "the rest": 92}}, "structure": {"cell": {"a": 7.788, "b": 6.739, "c": 6.4}, "sites": [["Hg", "2a", 0, 0.1646, 0], ["Zn", "2a", 0, 0.8254, 0.495], ["Zn", "4b", 0.2494, 0.3358, 0.4933], ["S", "2a", 0, 0.1605, 0.3981], ["S", "2a", 0, 0.8086, 0.86], ["S", "4b", 0.2352, 0.657, 0.3584]], "relaxed_in": "r²SCAN", "starting_structure": "a calculated one from the Alexandria database"}, "ground_state": {"method": "r²SCAN", "program": "our DFT code", "energy_above_hull_meV_per_atom": 16, "magnetic_order": "none"}, "notes_on_the_results": {"notes": ["The rest of the states lies in shells that aren't named, such as most elements' outer s, or in no orbital, as between the atoms. At the conduction-band bottom it is so large that the named shells are a poor description. Most metals' empty p shells aren't projected on, so their neighbours' counts and shares take in part of that weight."]}, "run_times": {"this_property": ["Our DFT code, r²SCAN single point with density of states (16 atoms, 4×4×4 k-mesh, 567-point k-mesh for the density of states): 35 s on 16 vCPUs (AMD EPYC)."]}}